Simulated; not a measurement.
{"formula": "FrMoF4", "space_group": "P4/mbm", "property": "orbital make-up of the electronic states", "method": {"name": "r²SCAN+U (U = 2.7 eV on Mo), with Löwdin's projections of the states", "program": "our DFT code", "known_error": "In our tests on eleven compounds of Cr to Ni, VASP's U, which acts on other orbitals than our DFT code's, gave the d states 1 to 9 points more of the valence edge, in one made the lowest empty state another band's, and moved the d states' centre up by up to 0.4 eV and the anion's p down by up to 0.6 in the five where those were compared, while another choice of orbitals often changes a share by 10 to 60% of itself."}, "notes": ["Our DFT code projects the states on free atoms' orbitals, made orthogonal by Löwdin's method, and our own script averages over energy, so counts and shares are approximate.", "A shell's centre is the mean energy of the middle 80% of its filled states, over all its element's atoms, and its marks are the means around their 10% and 90% points. Its count includes its share of the bonds, so a formally empty shell has one too.", "What a shell has below the lowest energy that is counted, as in the 2s bands of N, O and F, is left out, so its count can be short.", "Energies are from the valence-band top, and states are counted down to −12 eV. A shell may have gaps between its marks, so its centre is a mean and needn't be a level. Weight in a distant band can pull a mark far out, and the centre too.", "The U lowers the filled states of the shell that it acts on and raises the empty ones, so these figures depend on its size.", "The shares of the highest filled and the lowest empty state are means over any states that are degenerate with them. Those within 0.3 eV can differ, since a flatter band nearby can outweigh that state.", "The rest of the states lies in shells that aren't named, such as most elements' outer s, or in no orbital, as between the atoms. Most metals' empty p shells aren't projected on, so their neighbours' counts and shares take in part of that weight.", "The values leave out spin–orbit coupling.", "The remaining notes are on the crystal's structure and ground state.", "Nearly all the compounds of Fr from which the hull is built are copies of like elements' compounds, so a missing competing phase is likelier than usual.", "The gap in r²SCAN+U may be too narrow, but a U on Mo or W can also open a gap in a crystal that is really a metal.", "r²SCAN+U can choose the wrong magnetic order, or give one to a crystal that really has none."], "structure": {"cell": {"a": 5.702, "c": 6.933}, "sites": [["Fr", "2c", 0, 0.5, 0.5], ["Mo", "2a", 0, 0, 0], ["F", "4e", 0, 0, 0.2933], ["F", "4g", 0.1853, 0.6853, 0]], "relaxed_in": "r²SCAN+U (U = 2.7 eV on Mo)", "starting_structure": "a guess, made by putting other elements into another crystal's structure, with its cell estimated from like compounds, by learned potentials and a fit to DFT's volumes"}, "values": {"filled_shells": {"Mo 4d": {"electrons_per_atom": 3.8, "centre_eV": -2.43, "lower_mark_eV": -6.3, "upper_mark_eV": 0.0}, "F 2p": {"electrons_per_atom": 5.7, "centre_eV": -4.2, "lower_mark_eV": -6.1, "upper_mark_eV": -2.7}}, "shares_within_0.3_eV_of_the_valence_band_top_percent": {"Mo 4d": 65, "F 2p": 32, "the rest": 3}, "shares_within_0.3_eV_of_the_conduction_band_bottom_percent": {"Mo 4d": 86, "F 2p": 3, "the rest": 11}, "shares_of_the_highest_filled_state_percent": {"Mo 4d": 64, "F 2p": 33, "the rest": 3}, "shares_of_the_lowest_empty_state_percent": {"Mo 4d": 88, "F 2p": 1, "the rest": 11}}, "ground_state": {"method": "r²SCAN+U", "program": "our DFT code", "energy_above_hull_meV_per_atom": 0, "magnetic_order": "antiferromagnetic"}, "notes_on_the_results": {"notes": ["The remaining notes are on the crystal's structure and ground state.", "The crystal's relaxation began in space group P2_1/c with 12 atoms in the primitive cell, and ended within 0.03 Å of the higher symmetry of space group P4/mbm."]}, "run_times": {"this_property": ["Our DFT code, r²SCAN+U single point with density of states (12 atoms, 100 k-points, 800-point k-mesh for the density of states, spin-polarised): 50 s on 16 vCPUs (AMD EPYC)."]}}